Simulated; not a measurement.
{"material": "amorphous Si₀.₆Ho₀.₄O₁.₈ on monolayer MoTe₂", "family": "amorphous insulators on monolayer channels", "design": {"channel": "MoTe2", "host": "Si", "guest": "Ho", "share": 0.4, "nitrogen": 0}, "what": "one periodic stack of amorphous Si₀.₆Ho₀.₄O₁.₈ and monolayer MoTe₂, with two interfaces", "formula": "Ho22Mo12H8O103Si33Te24", "method": "A stack is periodic, with one perfect trigonal prismatic sheet of 12 formula units between the two faces of a film of the insulator. The film was melted and quenched alone by the learned potential PET-MAD, with every mass set to 25 u, and four hydrogens on each face, which extra anions balance (two H₂O in an oxide). Restraints kept it within 21 Å, the anions apart, and each hydrogen on an anion near its face. That potential, with D3's dispersion, laid the sheet on the film and set the stack's height. Then r²SCAN+rVV10 relaxed its atoms for up to about eight steps at Γ, and r²SCAN at one other k-point lined up the sheet and the film's middle by the potentials at their atoms. The insulator's edges are medians over 6 cells of the glass alone, which PET-MAD quenched and r²SCAN relaxed. They are from PBE0 with 1/ε∞ of exact exchange, in one snapshot of PET-MAD's zero-point and 300 K vibrations. The sheet is cut from the 2H crystal, as r²SCAN+rVV10 relaxes that. Its edges are the free sheet's in HSE06, each moved as spin–orbit coupling moves r²SCAN's. The code is our DFT code, but for the crystal, the spin–orbit shifts and the glass's ε∞, which are VASP's.", "check_against_measurements": {"summary": "This method failed its check, against 20 barriers for holes by photoemission on MoS₂ and WS₂ of one or more layers. A change of insulator was 1.31 eV off (root mean square), where 0.5 was allowed and predicting no change gives 1.28. The values were 1.0 eV off, and the worst, one each of TiO₂ and ZnO, 2.5 eV. Three changes of channel on silica were 0.95 eV off, against 0.57. Six conduction edges by internal photoemission were from 0.4 eV too low to 1.4 eV too high. These figures are from before hydrogen was tethered to the anions in the melt. The channel's gap, which the barrier for electrons subtracts, is unchecked, as are the density, the permittivity and the bonds.", "properties": {}}, "known_limit": "Where our DFT code holds a lanthanide's 4f shell in the core, it uses pslibrary's PAW files with an added f projector. That projector was set by agreement with VASP, so a repeat in VASP isn't wholly independent.", "caveats": ["The barriers rest on the dipoles of the film's faces, which the potential and the assumed amount of hydrogen set, and the standard errors leave that out. The potential feels no long-range field, and nothing keeps a film unpolarised. So a stack's barriers are for the film's middle, between faces whose own can differ by 2 eV. An insulator that is grown on a sheet may meet it quite differently, and its screening of the sheet's gap isn't included.", "A stack has a gap if r²SCAN gives it over 0.3 eV at its one k-point. The others are averaged in, and the mean is unsound if they are the majority.", "The learned potential treated Ho as Y. DFT has Ho with its 4f shell in the core, so the edges leave out any 4f levels.", "By our own rule, a cell is partly crystallised if its cations' strongest Bragg peak is over half a perfect crystal's. Glassy ones have 0.15 to 0.4 of it, and some lie between.", "The hybrid's gaps of these glasses can miss those of real films by about 2 eV either way. Silica's is 9.9 eV against a measured 8.9 (Afanas'ev and Stesmans, 2000).", "The quick quench leaves defects in some films, such as molecules of water, or silicon with under four anions."], "against_photoemission": "This very pair wasn't compared. In the check's SiO₂ on multilayer MoTe₂, the insulator's conduction edge over the channel's valence edge is 0.28 eV below one group's measured value. This design may miss by another amount.", "this_stack": {"electron_barrier_ev": 2.036, "hole_barrier_ev": 4.305, "r2scan_gap_at_one_k_point_ev": 1.472}, "mean_of_all_stacks": {"electron_barrier_ev": 2.459, "hole_barrier_ev": 3.882, "percent_with_a_gap": 93.75}, "partly_crystallised": false, "strongest_bragg_peak_of_the_cations": 0.157, "closest_pair_across_without_hydrogen": {"atoms": "Te–O", "angstrom": 3.02}, "hydrogens_on_no_anion": 0, "oxygens_with_two_or_more_hydrogens": 0, "silicons_with_under_four_anions": 0, "quench_ps": 14.7, "structure_from_learned_potential": {"lattice_angstrom": [[12.271, 0.0, 0.0], [-6.135, 10.627, 0.0], [0.0, 0.0, 26.485]], "sites_fractional": [["Mo", 0.1721, 0.6756, 0.0622], ["Te", 0.8353, 0.3378, 0.9951], ["Te", 0.8391, 0.3393, 0.1315], ["Mo", 0.3367, 0.0047, 0.0647], ["Te", 0.0037, 0.6721, 0.9951], ["Te", 0.0054, 0.6728, 0.1308], ["Mo", 0.1711, 0.1734, 0.0637], ["Te", 0.8374, 0.8382, 0.9954], ["Te", 0.8382, 0.8403, 0.1311], ["Mo", 0.3407, 0.5064, 0.0635], ["Te", 0.0048, 0.1716, 0.995], ["Te", 0.0031, 0.1725, 0.131], ["Mo", 0.5046, 0.8394, 0.0636], ["Te", 0.1738, 0.5061, 0.996], ["Te", 0.1699, 0.5063, 0.1275], ["Mo", 0.5038, 0.3406, 0.0654], ["Te", 0.1715, 0.0059, 0.9961], ["Te", 0.1696, 0.0059, 0.1316], ["Mo", 0.6714, 0.6727, 0.0637], ["Te", 0.3394, 0.3393, 0.996], ["Te", 0.3358, 0.3393, 0.1326], ["Mo", 0.8379, 0.006, 0.0631], ["Te", 0.5056, 0.6732, 0.9954], ["Te", 0.505, 0.6728, 0.1317], ["Mo", 0.6713, 0.1726, 0.0645], ["Te", 0.3396, 0.8417, 0.9951], ["Te", 0.3375, 0.8379, 0.1316], ["Mo", 0.8377, 0.5053, 0.0635], ["Te", 0.5022, 0.1741, 0.9985], ["Te", 0.5042, 0.172, 0.1324], ["Mo", 0.0042, 0.839, 0.0633], ["Te", 0.6693, 0.5043, 0.9963], ["Te", 0.6728, 0.5071, 0.1319], ["Mo", 0.0022, 0.3374, 0.0623], ["Te", 0.6707, 0.006, 0.9957], ["Te", 0.6718, 0.0057, 0.1315], ["O", 0.3817, 0.8467, 0.691], ["Ho", 0.2851, 0.6328, 0.6842], ["O", 0.0822, 0.3195, 0.4387], ["O", 0.3786, 0.176, 0.7857], ["Si", 0.3797, 0.8699, 0.6306], ["O", 0.0067, 0.5634, 0.3372], ["O", 0.594, 0.6146, 0.8195], ["Si", 0.5333, 0.3193, 0.4694], ["O", 0.5706, 0.3936, 0.7543], ["Ho", 0.1616, 0.2708, 0.2929], ["O", 0.3906, 0.6838, 0.4618], ["Si", 0.7846, 0.4167, 0.434], ["O", 0.72, 0.9011, 0.5244], ["Si", 0.2772, 0.4906, 0.7781], ["O", 0.0851, 0.9598, 0.6505], ["Ho", 0.3293, 0.6727, 0.328], ["O", 0.8427, 0.514, 0.7043], ["Ho", 0.9547, 0.0839, 0.6544], ["Si", 0.4943, 0.6022, 0.6181], ["O", 0.6617, 0.3003, 0.4623], ["Si", 0.8499, 0.6391, 0.7259], ["O", 0.9539, 0.1886, 0.3568], ["O", 0.8184, 0.7839, 0.8531], ["Ho", 0.4128, 0.7886, 0.8301], ["O", 0.816, 0.1231, 0.4767], ["Si", 0.7079, 0.976, 0.4712], ["O", 0.7792, 0.546, 0.435], ["Si", 0.0515, 0.9126, 0.7108], ["O", 0.5133, 0.9584, 0.6031], ["O", 0.3312, 0.733, 0.605], ["O", 0.1411, 0.4441, 0.3074], ["O", 0.0761, 0.4911, 0.6648], ["O", 0.3205, 0.3214, 0.5788], ["O", 0.179, 0.0001, 0.7397], ["O", 0.8635, 0.7631, 0.3847], ["O", 0.4494, 0.593, 0.321], ["O", 0.2704, 0.9117, 0.6275], ["O", 0.5669, 0.4185, 0.5162], ["Si", 0.8406, 0.982, 0.5613], ["O", 0.8091, 0.0784, 0.5929], ["Ho", 0.9529, 0.26, 0.5483], ["O", 0.2151, 0.5438, 0.3949], ["O", 0.754, 0.9044, 0.4317], ["Si", 0.8472, 0.1928, 0.7925], ["Ho", 0.9056, 0.4795, 0.629], ["O", 0.151, 0.3719, 0.5437], ["Si", 0.882, 0.6961, 0.8406], ["Si", 0.2525, 0.8921, 0.4014], ["O", 0.1175, 0.8698, 0.3779], ["O", 0.7964, 0.2192, 0.7413], ["O", 0.6499, 0.0631, 0.3859], ["Ho", 0.0071, 0.3952, 0.3755], ["O", 0.9889, 0.7634, 0.7151], ["O", 0.0291, 0.4728, 0.8929], ["Si", 0.0134, 0.539, 0.5031], ["O", 0.1405, 0.3568, 0.2218], ["Si", 0.5981, 0.1149, 0.8344], ["Si", 0.5964, 0.4214, 0.5764], ["Ho", 0.7683, 0.6964, 0.6139], ["O", 0.7749, 0.9983, 0.6973], ["O", 0.2023, 0.4705, 0.831], ["O", 0.9602, 0.6793, 0.273], ["Si", 0.1435, 0.7229, 0.8239], ["O", 0.4955, 0.9888, 0.8056], ["O", 0.5468, 0.0968, 0.8921], ["O", 0.6279, 0.051, 0.2837], ["O", 0.6018, 0.7422, 0.6037], ["O", 0.9572, 0.6924, 0.6073], ["O", 0.0485, 0.5297, 0.2395], ["O", 0.3283, 0.2209, 0.6696], ["O", 0.5059, 0.3659, 0.8539], ["O", 0.3789, 0.9914, 0.3735], ["O", 0.2546, 0.3319, 0.3711], ["Si", 0.2224, 0.3341, 0.4307], ["Si", 0.9996, 0.8889, 0.3944], ["O", 0.3826, 0.5575, 0.5755], ["Si", 0.6365, 0.9851, 0.336], ["O", 0.7633, 0.9634, 0.3241], ["O", 0.2557, 0.7585, 0.4048], ["O", 0.2915, 0.6051, 0.239], ["O", 0.0366, 0.7646, 0.8368], ["O", 0.9711, 0.0772, 0.5315], ["O", 0.5049, 0.2816, 0.5996], ["O", 0.0909, 0.2357, 0.7047], ["O", 0.5399, 0.1175, 0.702], ["Ho", 0.6885, 0.3104, 0.7203], ["O", 0.2649, 0.0961, 0.5827], ["O", 0.1015, 0.8879, 0.5544], ["Ho", 0.7469, 0.7145, 0.4622], ["O", 0.8006, 0.3854, 0.3766], ["O", 0.8667, 0.9061, 0.6048], ["O", 0.2105, 0.7375, 0.2878], ["O", 0.7208, 0.8316, 0.7737], ["Si", 0.0628, 0.4586, 0.8343], ["O", 0.9247, 0.4469, 0.4568], ["O", 0.9922, 0.2715, 0.6318], ["O", 0.8494, 0.7419, 0.5327], ["O", 0.0188, 0.9374, 0.4523], ["O", 0.2318, 0.7246, 0.8703], ["O", 0.596, 0.8128, 0.8577], ["Ho", 0.8306, 0.5797, 0.3496], ["O", 0.3453, 0.4519, 0.4586], ["Si", 0.9173, 0.0592, 0.3262], ["O", 0.6091, 0.2421, 0.8077], ["O", 0.9847, 0.0003, 0.3652], ["O", 0.9667, 0.4504, 0.5517], ["O", 0.3771, 0.6413, 0.7703], ["O", 0.8342, 0.5903, 0.8851], ["O", 0.7421, 0.492, 0.5886], ["Ho", 0.4652, 0.4325, 0.3483], ["Si", 0.4608, 0.5958, 0.4584], ["Ho", 0.975, 0.1035, 0.4413], ["O", 0.8265, 0.6303, 0.786], ["Si", 0.0664, 0.6339, 0.2844], ["Si", 0.6801, 0.7624, 0.8313], ["O", 0.4542, 0.5987, 0.676], ["O", 0.5634, 0.9434, 0.4802], ["O", 0.9641, 0.3206, 0.8145], ["Ho", 0.5508, 0.5634, 0.7436], ["Si", 0.1476, 0.4773, 0.247], ["Si", 0.3576, 0.2337, 0.6113], ["O", 0.2723, 0.9385, 0.4596], ["Ho", 0.6729, 0.0903, 0.6558], ["O", 0.5611, 0.5168, 0.6092], ["O", 0.6628, 0.5689, 0.3235], ["O", 0.5607, 0.6577, 0.5037], ["O", 0.3488, 0.4112, 0.7708], ["O", 0.2478, 0.8078, 0.782], ["O", 0.7569, 0.2896, 0.6455], ["O", 0.3561, 0.305, 0.2822], ["Si", 0.9764, 0.7427, 0.5501], ["O", 0.7412, 0.6575, 0.6978], ["O", 0.0029, 0.6641, 0.5083], ["Ho", 0.637, 0.7322, 0.3411], ["O", 0.429, 0.1767, 0.4835], ["O", 0.1786, 0.4557, 0.7318], ["Ho", 0.2172, 0.0605, 0.4945], ["O", 0.559, 0.624, 0.4118], ["Si", 0.0996, 0.3668, 0.6752], ["Ho", 0.4987, 0.7893, 0.5456], ["Ho", 0.5106, 0.0687, 0.4357], ["O", 0.0624, 0.5741, 0.8038], ["O", 0.9465, 0.9546, 0.7248], ["O", 0.884, 0.0816, 0.7863], ["O", 0.9952, 0.0909, 0.2755], ["Si", 0.1766, 0.9553, 0.6068], ["Si", 0.2502, 0.6444, 0.4388], ["Si", 0.8227, 0.9623, 0.7482], ["Si", 0.2609, 0.4133, 0.5823], ["Ho", 0.2472, 0.2151, 0.7394], ["O", 0.233, 0.4222, 0.642], ["Si", 0.5095, 0.2975, 0.8024], ["O", 0.5272, 0.8371, 0.339], ["O", 0.739, 0.1385, 0.8363], ["O", 0.5089, 0.3617, 0.4162], ["O", 0.1585, 0.5954, 0.4868], ["O", 0.1918, 0.199, 0.4552], ["Ho", 0.3688, 0.9955, 0.7441], ["H", 0.2822, 0.6765, 0.2296], ["H", 0.5685, 0.0804, 0.2853], ["H", 0.3903, 0.3145, 0.2487], ["H", 0.9632, 0.7219, 0.242], ["H", 0.5409, 0.4567, 0.8508], ["H", 0.8757, 0.5412, 0.887], ["H", 0.0924, 0.5571, 0.9037], ["H", 0.6116, 0.1477, 0.916]]}, "structure_after_r2scan": {"lattice_angstrom": [[12.271, 0.0, 0.0], [-6.135, 10.627, 0.0], [0.0, 0.0, 26.485]], "sites_fractional": [["Mo", 0.1594, 0.7246, 0.065], ["Te", 0.8232, 0.3748, 0.9951], ["Te", 0.8247, 0.3757, 0.1351], ["Mo", 0.3359, 0.0432, 0.0656], ["Te", 0.9922, 0.7104, 0.995], ["Te", 0.991, 0.7105, 0.1348], ["Mo", 0.1578, 0.2208, 0.0652], ["Te", 0.8249, 0.8754, 0.9938], ["Te", 0.8243, 0.8763, 0.1346], ["Mo", 0.3371, 0.5432, 0.0652], ["Te", 0.992, 0.2091, 0.9942], ["Te", 0.9883, 0.206, 0.1346], ["Mo", 0.4806, 0.8661, 0.0648], ["Te", 0.1586, 0.5445, 0.0028], ["Te", 0.157, 0.5434, 0.126], ["Mo", 0.482, 0.3674, 0.0651], ["Te", 0.1584, 0.0432, 0.0015], ["Te", 0.1574, 0.0429, 0.129], ["Mo", 0.6587, 0.7207, 0.0643], ["Te", 0.3251, 0.3766, 0.9951], ["Te", 0.3257, 0.3764, 0.1349], ["Mo", 0.8354, 0.0415, 0.064], ["Te", 0.4911, 0.7098, 0.9946], ["Te", 0.4933, 0.7107, 0.1345], ["Mo", 0.658, 0.2197, 0.0655], ["Te", 0.3256, 0.8784, 0.9946], ["Te", 0.3262, 0.877, 0.1356], ["Mo", 0.8359, 0.5427, 0.0649], ["Te", 0.4912, 0.2108, 0.9963], ["Te", 0.492, 0.2108, 0.1353], ["Mo", 0.9799, 0.8656, 0.0648], ["Te", 0.6588, 0.5432, 0.0003], ["Te", 0.6593, 0.5445, 0.1287], ["Mo", 0.9782, 0.3623, 0.0647], ["Te", 0.6584, 0.0427, 0.001], ["Te", 0.6592, 0.0423, 0.1287], ["O", 0.3846, 0.8326, 0.6903], ["Ho", 0.2875, 0.6191, 0.6827], ["O", 0.0906, 0.3233, 0.4365], ["O", 0.3825, 0.1609, 0.7826], ["Si", 0.3891, 0.8565, 0.6297], ["O", 0.013, 0.5694, 0.3433], ["O", 0.5973, 0.5973, 0.813], ["Si", 0.5346, 0.3226, 0.469], ["O", 0.5711, 0.3769, 0.7487], ["Ho", 0.1734, 0.2808, 0.2898], ["O", 0.397, 0.6867, 0.4627], ["Si", 0.7851, 0.4091, 0.4335], ["O", 0.7338, 0.8812, 0.5211], ["Si", 0.2758, 0.4716, 0.7754], ["O", 0.0918, 0.9428, 0.6489], ["Ho", 0.3365, 0.6717, 0.3296], ["O", 0.8447, 0.4972, 0.7027], ["Ho", 0.9588, 0.0688, 0.6519], ["Si", 0.4937, 0.5893, 0.6157], ["O", 0.6568, 0.2927, 0.4606], ["Si", 0.8516, 0.6222, 0.7247], ["O", 0.9448, 0.1876, 0.3627], ["O", 0.8186, 0.7614, 0.8512], ["Ho", 0.4167, 0.7727, 0.8261], ["O", 0.8236, 0.1276, 0.4765], ["Si", 0.7048, 0.9985, 0.4542], ["O", 0.7824, 0.5387, 0.4353], ["Si", 0.0569, 0.8967, 0.7091], ["O", 0.5233, 0.95, 0.6034], ["O", 0.3489, 0.7212, 0.6044], ["O", 0.145, 0.447, 0.3088], ["O", 0.0824, 0.4798, 0.6611], ["O", 0.314, 0.2969, 0.575], ["O", 0.1852, 0.9831, 0.7377], ["O", 0.8675, 0.7652, 0.3878], ["O", 0.4595, 0.5958, 0.3208], ["O", 0.2734, 0.8887, 0.6229], ["O", 0.5732, 0.4187, 0.5169], ["Si", 0.8463, 0.9684, 0.5584], ["O", 0.8091, 0.0602, 0.5914], ["Ho", 0.947, 0.2456, 0.5508], ["O", 0.2246, 0.5503, 0.3944], ["O", 0.7558, 0.9107, 0.4279], ["Si", 0.8433, 0.1748, 0.7885], ["Ho", 0.9097, 0.4684, 0.6285], ["O", 0.1448, 0.351, 0.5435], ["Si", 0.8854, 0.676, 0.8393], ["Si", 0.2552, 0.8936, 0.4049], ["O", 0.1241, 0.8788, 0.3806], ["O", 0.7858, 0.1918, 0.7367], ["O", 0.6569, 0.0446, 0.4012], ["Ho", 0.012, 0.3977, 0.3765], ["O", 0.9906, 0.7472, 0.7138], ["O", 0.0178, 0.4336, 0.8897], ["Si", 0.0148, 0.5252, 0.503], ["O", 0.1432, 0.3671, 0.2222], ["Si", 0.5989, 0.1026, 0.8319], ["Si", 0.6009, 0.4135, 0.5766], ["Ho", 0.7714, 0.6857, 0.6131], ["O", 0.7817, 0.9815, 0.6942], ["O", 0.1991, 0.4466, 0.828], ["O", 0.9697, 0.6915, 0.2805], ["Si", 0.1488, 0.7082, 0.8222], ["O", 0.4995, 0.9741, 0.803], ["O", 0.5382, 0.0912, 0.8872], ["O", 0.6164, 0.0666, 0.3037], ["O", 0.6066, 0.7289, 0.6032], ["O", 0.9614, 0.6803, 0.6062], ["O", 0.0557, 0.5438, 0.2449], ["O", 0.3319, 0.2096, 0.6679], ["O", 0.514, 0.3527, 0.8494], ["O", 0.3887, 0.9884, 0.3791], ["O", 0.2615, 0.3364, 0.3684], ["Si", 0.2287, 0.3358, 0.4281], ["Si", 0.0022, 0.8929, 0.3962], ["O", 0.3832, 0.5365, 0.5729], ["Si", 0.6388, 0.9815, 0.3443], ["O", 0.7651, 0.9705, 0.3251], ["O", 0.2499, 0.7586, 0.4135], ["O", 0.2979, 0.6119, 0.2439], ["O", 0.0403, 0.7482, 0.8353], ["O", 0.9793, 0.0738, 0.5314], ["O", 0.5087, 0.2716, 0.5977], ["O", 0.0957, 0.2199, 0.7025], ["O", 0.5399, 0.1025, 0.698], ["Ho", 0.688, 0.2938, 0.7158], ["O", 0.2726, 0.0792, 0.5824], ["O", 0.103, 0.8763, 0.5524], ["Ho", 0.7512, 0.7388, 0.4663], ["O", 0.8041, 0.3799, 0.3761], ["O", 0.8765, 0.8953, 0.6028], ["O", 0.2191, 0.7452, 0.2976], ["O", 0.7301, 0.8164, 0.7707], ["Si", 0.0607, 0.4381, 0.8312], ["O", 0.9239, 0.4349, 0.4569], ["O", 0.9873, 0.2545, 0.6331], ["O", 0.8513, 0.7271, 0.5319], ["O", 0.0193, 0.9412, 0.4542], ["O", 0.2417, 0.7116, 0.8668], ["O", 0.5977, 0.7934, 0.8527], ["Ho", 0.8354, 0.581, 0.354], ["O", 0.3499, 0.4533, 0.4567], ["Si", 0.9207, 0.0673, 0.3291], ["O", 0.6139, 0.2285, 0.802], ["O", 0.9857, 0.0033, 0.3666], ["O", 0.9657, 0.437, 0.5517], ["O", 0.3751, 0.6225, 0.7676], ["O", 0.8374, 0.5689, 0.8831], ["O", 0.7458, 0.4821, 0.5901], ["Ho", 0.4726, 0.4352, 0.3466], ["Si", 0.4654, 0.5968, 0.4581], ["Ho", 0.9812, 0.1092, 0.4426], ["O", 0.8303, 0.61, 0.7847], ["Si", 0.0748, 0.6443, 0.2913], ["Si", 0.6836, 0.7437, 0.8276], ["O", 0.4523, 0.5857, 0.6737], ["O", 0.5733, 0.9523, 0.486], ["O", 0.9617, 0.3072, 0.8054], ["Ho", 0.5485, 0.543, 0.7385], ["Si", 0.1508, 0.4866, 0.2487], ["Si", 0.3608, 0.2193, 0.6095], ["O", 0.2775, 0.9497, 0.4624], ["Ho", 0.6822, 0.079, 0.6561], ["O", 0.5634, 0.505, 0.6104], ["O", 0.67, 0.5708, 0.3257], ["O", 0.5623, 0.6517, 0.5043], ["O", 0.348, 0.3929, 0.7665], ["O", 0.2499, 0.7916, 0.7788], ["O", 0.7615, 0.2769, 0.6423], ["O", 0.3656, 0.31, 0.2814], ["Si", 0.979, 0.73, 0.5489], ["O", 0.7434, 0.6409, 0.6962], ["O", 0.0101, 0.6537, 0.5076], ["Ho", 0.645, 0.7317, 0.3422], ["O", 0.4263, 0.1822, 0.4857], ["O", 0.1777, 0.4402, 0.7291], ["Ho", 0.2123, 0.0648, 0.4973], ["O", 0.5664, 0.6323, 0.4122], ["Si", 0.102, 0.3518, 0.6737], ["Ho", 0.5245, 0.7973, 0.5448], ["Ho", 0.4953, 0.0649, 0.4472], ["O", 0.0651, 0.5586, 0.8033], ["O", 0.9557, 0.944, 0.7226], ["O", 0.8846, 0.0666, 0.7837], ["O", 0.0011, 0.1059, 0.279], ["Si", 0.1815, 0.937, 0.6048], ["Si", 0.254, 0.6427, 0.4412], ["Si", 0.8292, 0.9475, 0.7457], ["Si", 0.2598, 0.3948, 0.58], ["Ho", 0.2478, 0.1954, 0.7374], ["O", 0.2333, 0.4028, 0.6398], ["Si", 0.5138, 0.2833, 0.7979], ["O", 0.5313, 0.8349, 0.3452], ["O", 0.7398, 0.1251, 0.834], ["O", 0.5091, 0.3645, 0.4161], ["O", 0.1599, 0.5768, 0.4877], ["O", 0.1964, 0.1996, 0.4522], ["Ho", 0.3732, 0.9805, 0.7429], ["H", 0.2988, 0.6819, 0.2267], ["H", 0.5385, 0.0668, 0.3087], ["H", 0.4015, 0.3077, 0.2493], ["H", 0.9624, 0.7185, 0.2471], ["H", 0.552, 0.4441, 0.8475], ["H", 0.8806, 0.5217, 0.8867], ["H", 0.0825, 0.4976, 0.911], ["H", 0.5701, 0.1645, 0.9086]]}, "definitions": "The barrier for holes is the channel's valence edge less the insulator's, and that for electrons is the insulator's conduction edge less the channel's. By our own rule, the glass's valence edge passes over one filled level for every 20 anions, which in oxides usually puts it 0.2 to 0.7 eV under the highest, and with nitrogen can put it further. Its conduction edge passes over up to as many empty levels that are spread over fewer than ten atoms.", "run_times": ["r²SCAN and HSE06 on the channel in our DFT code, 2 runs (3 to 12 atoms): 17 to 235 s each on 16 vCPUs (AMD EPYC, Intel Xeon).", "melt, quench and vibrations of the glass with PET-MAD, 6 runs (112 atoms): 2,403 to 2,603 s each on 4 vCPUs (AMD EPYC).", "r²SCAN relaxation of the glass in our DFT code, 6 runs (112 atoms): 119 to 552 s each on 16 vCPUs (AMD EPYC, Intel Xeon).", "levels of the glass in our DFT code, once with HSE06 and twice with dielectric-dependent PBE0, 6 runs (112 atoms): 223 to 451 s each on 16 vCPUs (AMD EPYC, Intel Xeon).", "melt and quench of the film with PET-MAD, 16 runs (166 atoms): 2,408 to 3,387 s each on 4 vCPUs (AMD EPYC).", "relaxation of the sheet on the film with PET-MAD and D3, 16 runs (202 atoms): 438 to 1,472 s each on 4 vCPUs (AMD EPYC).", "r²SCAN+rVV10 relaxation of the stack in our DFT code, 16 runs (202 atoms): 120 to 511 s each on 16 vCPUs (AMD EPYC, Intel Xeon)."]}